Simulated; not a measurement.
{"property": "adsorption energy", "adsorbate": "SiMe3(NHSiMe3)", "adsorbate_name": "hexamethyldisilazane", "adsorbate_formula": "C6H19NSi2", "surface": "amorphous SiO₂ with 4.1 OH per nm²", "series": ["Adsorption of trimethylsilyl compounds, Me3SiX, on amorphous SiO₂ with 4.1 OH per nm², changing the group X", "Adsorption of SiMe3(NHSiMe3) on hydroxylated amorphous oxides, changing the oxide", "Adsorption of SiMe3(NHSiMe3) on hydroxylated SiO₂, changing its form and face", "Adsorption of SiMe3(NHSiMe3) on the metals, nitrides and oxides that meet in selective deposition, changing the surface", "Adsorption of SiMe3(NHSiMe3) on amorphous SiO₂, changing how the surface is ended"], "definition": "The energy of the slab with one adsorbate, less those of the relaxed clean slab and the free adsorbate, so that a negative one means binding. It has no zero-point, thermal or spin–orbit term.", "method": "Plane-wave PAW DFT, with a dipole correction and Gaussian smearing of 0.01 eV, extrapolated to none. r²SCAN+rVV10 relaxed the slabs at a cutoff of 570 eV with the Γ point. rev-vdW-DF2, RPBE-D3, HSE06-D3 and ωB97M-V are self-consistent single points on those structures, at 510 eV (570 for ωB97M-V). D3 is the dftd3 library's, with zero damping for RPBE and Becke–Johnson damping for HSE06. The free adsorbate is in a box, at Γ, relaxed from a conformer that the learned potential OrbMol chose. The DFT code's cutoffs are the middle of a smooth edge, and its single points have its search for lower electronic states. The slab's runs have no spin, and that with the adsorbate was tested for a magnetic state.", "slab": "The slab was cut from a glass that the learned potential PET-MAD-S 1.6 quenched from the melt, and that r²SCAN+rVV10 relaxed to zero stress. Its lower part is held, and the cut bonds there are capped with H or OH. That potential chose which silanols to condense, and annealed the top, and r²SCAN+rVV10 then chose among several forms. Its cell has 60 O, 29 Si and 12 H, and one adsorbate on one side, which is 0.69 per nm².", "search": "The learned potential PET-MAD with D3 and another learned potential proposed poses from 240 starts and 48 further moves. DFT took a few steps in 11 trials, and went on to relax 5. The search was for the whole molecule, and didn't look for its reactions, whose products may lie much lower. One of DFT's starts was a structure from a separate study on the same slab. Starts were put in contact, so a barrier may lie between the gas and a structure here.", "known_errors": "Against 14 measured energies of small molecules on hydroxylated silica, r²SCAN+rVV10 failed our check. It missed them by 0.51 eV on average (95% of their mean), mostly binding too strongly, and changes between like cases by 0.30 eV (326%). The other methods' errors in the energies were 83% in rev-vdW-DF2, 78% in RPBE-D3, 101% in HSE06-D3 and 93% in ωB97M-V. All but one of those cases set a powder against the best site of a small patch of glass, which has deep hollows and strained Si. They leave out additions across a Si–O bond, by a rule made after the first results. On quartz, the one crystal, r²SCAN+rVV10's error was 5%. None of those adsorbates had Si. In 76 adsorptions of molecules on silicon and, less often, its oxide and nitride, mostly weak ones, the mean differences from our values corrected to CCSD(T) were 8% (0.05 eV) for r²SCAN+rVV10, 10% for rev-vdW-DF2, 12% for ωB97M-V, 15% for RPBE-D3 and 17% for HSE06-D3. In 70 random cases, two searches that were at least as thorough as this one differed by over 0.05 eV in five (by up to 1.2 eV, or about 50%), and in a sixth only one of them found a minimum with the molecule whole. So a lower structure is missed in a few per cent or more. In 25 cases, 1.3 to 2 times the area moved the energy by 0.02 eV on average (1%), and 0.19 at most. In 27 cases on nine crystalline faces, a slab half as thick again moved it by 0.01 eV on average (1%) and 0.08 at most, but on rutile TiO₂(110) the thickness moved it by up to 0.3 eV (12%). ", "notes": ["This is one patch of 1.5 nm² of one glass, whose sites differ from each other and from other patches'. It has strained small rings, and hollows about 5 Å deep.", "Relaxed again without the adsorbate, the slab ended 0.02 eV below its first form in r²SCAN+rVV10, and the energies count from that lower one.", "The energies here count from a higher, metastable form."], "adsorption_energy_eV": {"r²SCAN+rVV10": -1.15, "rev-vdW-DF2": -1.11, "RPBE-D3": -1.18, "HSE06-D3": -1.28, "ωB97M-V": -1.17}, "agreement": "The 5 functionals agree on the sign. They span 0.17 eV, or 15% of r²SCAN+rVV10's value.", "log10_of_the_desorption_rate_per_s": {"about": "Only an estimate, which takes the binding energy for the barrier. Its prefactor of 1e16 per second is assumed, and could be off by two or three powers of ten. Each 0.1 eV of error in the energy is about another, and r²SCAN+rVV10 mostly binds too strongly, so the true rate is probably higher, and may lie outside the range. A reaction may come first.", "150 °C": {"r²SCAN+rVV10": 2, "range_over_the_functionals": [1, 3]}, "300 °C": {"r²SCAN+rVV10": 6, "range_over_the_functionals": [5, 6]}}, "in_r²SCAN+rVV10": {"geometry": {"about": "A bond here is a distance within 0.4 Å of the sum of two covalent radii, or 0.3 Å with H.", "binding": "No atom of it is within bonding distance of the surface. It accepts 1 hydrogen bond.", "hydrogen_bonds_ang": [{"surface O–H···N": 1.73}], "height_of_its_lowest_C_over_the_outermost_O_ang": -1.25, "its_most_changed_bonds_free_and_adsorbed_ang": {"Si–N": [[1.732, 1.779], [1.732, 1.767]], "Si–C": [[1.871, 1.86], [1.871, 1.863], [1.872, 1.865], [1.869, 1.864]]}, "largest_move_in_the_slab_but_for_H_ang": {"O": 0.24}, "shortest_distance_to_its_periodic_images_ang": 5.04}, "parts_of_the_energy_eV": {"straining_the_slab": 0.16, "straining_the_adsorbate": 0.14, "between_its_periodic_images_without_the_slab": 0.0, "joining_the_two_in_those_shapes": -1.45}, "rVV10's_term_within_the_whole_eV": -0.59, "bader_charges_e": {"net_on_the_adsorbate's_atoms": 0.1, "at_its_closest_bonds_before_and_after": {"surface H (which had bonds to 1 O)": [0.62, 0.64], "adsorbate N (which had bonds to 1 H and 2 Si)": [-1.99, -1.92]}}, "dipole_of_the_free_adsorbate_debye": 0.47, "shift_of_the_vacuum_level_on_adsorption_eV": -0.12, "other_relaxed_structures": [{"binding": "No atom of it is within bonding distance of the surface. It donates 1 hydrogen bond and accepts 1 hydrogen bond.", "energy_from_the_same_zero_eV": -0.98}, {"binding": "No atom of it is within bonding distance of the surface. It donates 1 hydrogen bond.", "energy_from_the_same_zero_eV": -0.91}], "structure": {"about": "In Å, from the slab's nearest atom, with z along the outward normal.", "cell_ang": [[12.048, 0.0, 0.0], [-0.184, 12.041, 0.0], [0.0, 0.0, 35.0]], "adsorbate": ["Si -1.76 2.09 0.21", "C -1.45 2.17 -1.62", "H -2.20 1.60 -2.17", "H -1.52 3.21 -1.96", "H -0.47 1.79 -1.93", "C -3.50 2.69 0.52", "H -4.25 2.17 -0.06", "H -3.56 3.75 0.25", "H -3.78 2.62 1.58", "C -0.58 3.10 1.25", "H 0.46 2.79 1.13", "H -0.85 3.01 2.31", "H -0.63 4.16 0.98", "C -1.88 -2.44 1.26", "Si -2.70 -0.87 0.66", "C -4.18 -0.54 1.76", "C -3.29 -0.96 -1.10", "N -1.50 0.42 0.76", "H -0.95 -2.63 0.73", "H -2.53 -3.30 1.11", "H -1.66 -2.37 2.33", "H -3.89 -0.33 2.79", "H -4.79 0.29 1.40", "H -4.82 -1.44 1.78", "H -4.01 -1.78 -1.20", "H -2.49 -1.14 -1.81", "H -3.81 -0.04 -1.40", "H -1.10 0.44 1.69"], "nearest_atoms_of_the_slab": ["H 0.00 0.00 0.00", "H 1.65 1.36 -0.70", "O 0.04 -2.27 -1.61", "O 0.96 4.37 -1.15", "O 0.93 -0.21 -3.00", "O 0.94 -0.13 -0.38", "O -3.26 -3.46 -3.25", "O -6.99 2.26 -0.66", "O 2.29 2.08 -0.89", "O -4.50 1.56 -3.85", "H -6.87 -1.37 -0.25", "O 1.75 3.01 -3.35", "O -1.44 -4.36 -1.57", "O -6.03 4.72 -1.07", "O -6.94 -2.19 -0.73", "O -4.24 4.20 -2.81", "Si 2.08 3.41 -1.78", "O -4.25 -1.10 -4.29", "H 0.91 5.31 -1.39", "O -2.06 4.01 -4.93", "O 0.21 4.97 -4.01", "Si -0.06 -3.77 -2.16", "Si -5.04 5.45 -2.12", "Si -4.20 -2.73 -4.36", "O -3.91 6.48 -1.61", "Si 1.15 -1.10 -1.64", "Si -1.23 5.38 -4.59", "Si -7.03 3.55 -1.64"]}}, "orbital_levels_from_the_vacuum_eV": {"about": "A thin slab's edges differ from a thick crystal's, and may be those of either face. An empty level within 1.2 eV of the vacuum is left out.", "r²SCAN+rVV10": {"free_adsorbate": {"highest_filled": -5.75}, "clean_slab_on_the_mesh": {"highest_filled": -7.92, "lowest_empty": -1.73}, "with_the_adsorbate_on_the_mesh": {"highest_filled": -6.55, "lowest_empty": -1.61, "shares_of_those_on_the_adsorbate": [0.89, 0.08]}}, "HSE06": {"free_adsorbate": {"highest_filled": -6.41}, "clean_slab_on_the_mesh": {"highest_filled": -8.86, "lowest_empty": -1.55}, "with_the_adsorbate_on_the_mesh": {"highest_filled": -7.17, "lowest_empty": -1.39, "shares_of_those_on_the_adsorbate": [0.9, 0.08]}}}, "runs_below": "They are those on the slab with its adsorbate, and any that ran out of memory. The references' had like inputs, and are left out with their warnings. The first steps were stopped after six on purpose, which the DFT code can call a failure.", "run_times": ["run in the DFT code that needed more memory, 5 runs: 43 to 498 s each on 8 vCPUs (AMD EPYC, Intel Xeon).", "relaxations with a learned potential, and not DFT (129 atoms): 70 s on one shared H100.", "search for poses with the learned potential PET-MAD-S 1.6.0 and D3 (129 atoms): 1,902 s on 16 vCPUs (AMD EPYC).", "r²SCAN+rVV10 first steps from several poses in the DFT code, 3 runs (129 atoms): 141 to 384 s each on 8 vCPUs (AMD EPYC).", "r²SCAN+rVV10 relaxation, 5 runs (129 atoms): 30 to 233 s each on 8 vCPUs (AMD EPYC, Intel Xeon).", "r²SCAN+rVV10 single point, 3 runs (129 atoms): 70 to 147 s each on 16 vCPUs (AMD EPYC, Intel Xeon).", "rev-vdW-DF2 and RPBE single points (129 atoms): 36 s on 8 vCPUs (AMD EPYC).", "HSE06 single point (129 atoms): 270 s on 8 vCPUs (AMD EPYC).", "ωB97M-V single point (129 atoms): 872 s on 16 vCPUs (Intel Xeon)."]}